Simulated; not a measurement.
{"formula": "Na6MnBr6Cl2", "space_group": "Fm-3m", "property": "refractive index and optical absorption", "method": {"name": "r²SCAN+U+rVV10 by independent particles, moved to HSE06's gap, without excitons, local fields, phonons or spin–orbit coupling", "program": "dft", "known_error": "We have no test on magnets, and in our tests on 54 other crystals with direct gaps over 1.2 eV, it missed the refractive index measured below the gap by 3% on average."}, "notes": ["In a magnet one shift for all transitions is crude, and those within an ion's own shell, which colour many such crystals, are missing.", "The onsets share the error of HSE06's gap. We have no test on such salts of divalent manganese, and in our tests on ten ionic halides without moments, to which it gave 4 to 6 eV, HSE06 was 1.1 to 2.6 eV narrower than the measured band gap.", "The remaining notes are on the crystal's structure and ground state.", "In our tests on five chlorides and bromides, the gap in r²SCAN with a U was up to 1.5 eV too narrow.", "r²SCAN+U+rVV10 can choose the wrong magnetic order, or give one to a crystal that really has none."], "caution": "Some of these results are doubtful; see the notes after them.", "structure": {"cell": {"a": 11.532}, "sites": [["Na", "24d", 0, 0.25, 0.25], ["Mn", "4a", 0, 0, 0], ["Br", "24e", 0.2358, 0, 0], ["Cl", "8c", 0.25, 0.25, 0.25]], "relaxed_in": "r²SCAN+U+rVV10 (U = 1.7 eV on Mn)", "starting_structure": "a calculated one, made by putting other elements into a structure from the Materials Project or the Crystallography Open Database and relaxing it with the learned potential PET-OMat"}, "values": {"refractive_index_at_long_wavelengths": 1.7, "electronic_permittivity": 2.9, "refractive_index_at_589_nm": 1.73, "abbe_number": 36, "onset_of_direct_absorption_at_1_per_μm_eV": 5.53, "onset_above_band_gap_eV": 0.62, "onset_of_direct_absorption_at_10_per_μm_eV": 5.89, "direct_absorption_at_589_nm_per_μm": 0, "efficiency_of_an_ideal_solar_cell_0.5_μm_thick_by_direct_absorption_percent": 0.0}, "ground_state": {"method": "r²SCAN+U+rVV10", "program": "dft", "energy_above_hull_meV_per_atom": 9, "magnetic_order": "antiferromagnetic"}, "notes_on_the_results": {"notes": ["Every transition is moved up by 0.59 eV, which makes the least direct gap 4.91 eV, as in HSE06. That is also its band gap.", "The transition across r²SCAN+U+rVV10's least direct gap is forbidden or nearly so: its Kane energy 2|p|²/m is under 0.01 eV. The first transition at that point whose mean Kane energy is 1 eV or more lies 0.83 eV higher.", "Direct absorption that is under 1 per μm, but can still matter in a thick piece, begins at the least direct gap of 4.91 eV.", "Some polarisation reaches 1 per μm at 5.48 eV, and at 5.57 eV all of them do, a spread of 0.09 eV.", "Up to 12 eV, the mean ε₂, smoothed by 0.1 eV, has peaks of 2.2 at 6.5 eV, 4.7 at 9.4 eV and 4.7 at 11.4 eV.", "The order of its spins splits polarisations that the given structure makes alike, so the spread of the onsets is unsure, and the birefringence may owe something to that order.", "The remaining notes are on the crystal's structure and ground state.", "The spins lie 8.2 Å or more apart and hardly couple, so they would be paramagnetic at all but the lowest temperatures."]}, "run_times": {"this_property": ["HSE06 single point with band energies (30 atoms, 8 k-points, bands at 3 k-points, spin-polarised): 47 s on 16 vCPUs (AMD EPYC).", "r²SCAN+U+rVV10 single point with independent-particle optics (30 atoms, 64 k-points, 274 bands, k·p interpolation between the k-points, spin-polarised): 2.1 min on 16 vCPUs (AMD EPYC).", "r²SCAN+U+rVV10 single point with independent-particle optics (30 atoms, 64 k-points, 1 k-point for the optics, 79 empty bands, spin-polarised): 45 s on 16 vCPUs (AMD EPYC).", "Together these used 58 vCPU-minutes."]}}